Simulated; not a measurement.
{"formula": "Li2IrO3", "space_group": "C2/m", "property": "the elastic constants, and the bulk, shear and Young's moduli", "method": {"name": "small strains, starting from the crystal as relaxed in vdW-DF2", "program": "VASP 6.6.1", "run_in": "vdW-DF2", "as_run": ["VASP strained the relaxed crystal, in vdW-DF2."], "by_quantity": ["bulk modulus: vdW-DF2, Hill's mean"], "in_general": "The cell is strained slightly along each independent direction, its atoms are relaxed, and the elastic constants are read from the stresses, in the ground state's own method and magnetic order. The moduli are Hill's means for a dense polycrystal at 0 K. They say how a perfect crystal gives at first, and nothing of when it yields or breaks. Our DFT code, VASP or ABINIT gives the forces and stresses, and our own scripts fit the constants to them. Outside our DFT code they also relax the atoms, and they correct VASP's stress for its cutoff."}, "notes": ["VASP strained the relaxed crystal, in vdW-DF2."], "caution": "Some of these results are doubtful; see the notes after them.", "structure": {"cell": {"a": 5.451, "b": 8.66, "c": 5.328, "beta": 111.5}, "sites": [["Li", "2a", 0, 0, 0], ["Li", "2d", 0, 0.5, 0.5], ["Li", "4g", 0, 0.3385, 0], ["Ir", "4h", 0, 0.1559, 0.5], ["O", "4i", 0.2589, 0, 0.7654], ["O", "8j", 0.254, 0.1736, 0.2783]], "relaxed_in": "vdW-DF2", "starting_structure": "a calculated one from the Open Quantum Materials Database"}, "values": {"bulk_modulus_in_GPa": 107, "shear_modulus_in_GPa": 47, "Young's_modulus_in_GPa": 122}, "notes_on_the_results": {"notes": ["Elastic constants in GPa (atoms relaxed under strains of about 1%, x along a and y in the plane of a and b): C₁₁ = 202, C₁₂ = 78.0, C₁₃ = 66.3, C₂₂ = 253, C₂₃ = 44.9, C₃₃ = 173, C₄₄ = 32.6, C₅₅ = 31.6, C₆₆ = 57.9, C₁₅ = 32.6, C₂₅ = −13.3, C₃₅ = 13.2, C₄₆ = −10.6.", "A polycrystal, by Hill's mean: bulk modulus 107 GPa, shear modulus 46.5 GPa, Young's modulus 122 GPa, Poisson's ratio 0.31. The crystal is so anisotropic that the mean is only a rough guide, since Reuss's and Voigt's bounds put the shear modulus between 39.4 and 53.7 GPa."]}, "run_times": {"this_calculation": ["The learned potential PET-OMat, finite-difference Hessian to precondition DFT's relaxation, 9 runs (12 atoms): 10 to 12 s each on 4 vCPUs (AMD EPYC), summing to 1.7 min.", "VASP, vdW-DF2 relaxation in a fixed cell for the elastic constants, 9 runs (12 atoms, 11×11×11 k-mesh): from 9.5 min (4 steps) to 62 min (5 steps) on 16 vCPUs, summing to 3.7 h.", "VASP, vdW-DF2 single point for the elastic constants (12 atoms, 11×11×11 k-mesh): 5.0 min on 16 vCPUs (AMD EPYC).", "Together these used 61 vCPU-hours."]}}